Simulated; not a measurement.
{"property": "binding of a point defect to a dislocation", "host": "SiC", "host_structure": "zinc-blende", "dislocation": "perfect screw dislocation", "burgers_vector": "1/2⟨110⟩, 3.08 Å long", "line": "⟨110⟩", "form": "glide set, reconstructed with a double period, which in r²SCAN lies 0.05 eV/Å above the lowest form found", "defect": "interstitial F", "series": ["Interstitials at the perfect screw dislocation (glide set) in 3C-SiC, by defect", "Interstitial F at the dislocations of 3C-SiC, by dislocation"], "definition": "The defect's energy in the perfect crystal less that at its best place found at the core, each over the same cell without it, so that a positive value means attraction. The defect is defined by the atoms added and removed, and may take any shape. The main value has the Fermi level at the middle of each method's own gap, and on each side the charge that HSE06 makes stable there, among those found. The cores' own bands keep their filling.", "cell": "A periodic cell of 576 atoms, 12.3 Å long along the line, has two straight dislocations of opposite sign. Each lies 15 Å from the nearest other, and the cell was strained to cancel its mean stress, except along the line. They were begun undissociated, and the cell is too small for widely split partials. One dislocation takes the defect.", "method": "Plane-wave PAW DFT in our DFT code, at 0 K, with no vibrations or spin–orbit coupling. Every run has a cutoff of 330 eV (the middle of its fade, and below the program's default for many elements) and Gaussian smearing of 0.01 eV. r²SCAN relaxed the structures, at its own lattice. The values in HSE06 and a dielectric-dependent r²SCAN hybrid (15.3% exact exchange, which is 1/ε∞ in r²SCAN) are single points on those. Each supercell's energy follows our DFT code's search for lower electronic states, magnetic ones included. The reference is a perfect supercell of 576 atoms with the same length along the line. Forces are under 0.02 eV/Å, at the k-point (¼, ¼, ¼). Charged cells have Kumagai and Oba's correction, with r²SCAN's static permittivity (a mean of 9.8), and the two cells are aligned by the potential at the atoms farthest from the cores. A charge counts only where our own test finds its carriers bound to the defect, and not spread through the cell or along a core. A carrier that only a hybrid's own relaxation would trap is missed.", "search": "At the core the learned potential PET-MAD made 96 relaxations, from unlike hollows and other places and from random leaps. At each charge of the main search another learned potential relaxed 76 starts. DFT relaxed 5 structures: the lowest of those, and at other charges its own lowest and some with a bond opened. The perfect crystal was searched likewise, with 10 in DFT.", "known_errors": "This kind of calculation missed its small check against measurements. In Si, r²SCAN binds neutral O 44% and neutral B 90% more strongly than measured, and neutral Au 53% more weakly, though measurements average over sites. A weaker check of sites, mostly against images of nitride alloys, passed with 9 of 10: in eight cases in GaN, AlN and diamond (four from one experiment) r²SCAN puts the solute on the observed side of the core, as its size alone would, and in GaN it picks the dislocation that gathers more Al, but not the one that gathers more Mg. Binding energies in other hosts, and the charge levels, are unchecked. In 15 repeats, a cell with 1.8 times the atoms changed r²SCAN's binding by 0.025 eV (3%) on average, and by up to 0.08 eV (20%) for a charged dopant in GaAs. In 5, a longer line changed it by 0.016 eV (1%) on average. In 29 random cases, two searches from different seeds, one twice as wide and neither with exchanges of atoms, gave main values within 0.05 eV in 25. For a vacancy and an interstitial in SiC they differed by 0.6 and 0.7 eV (19 and 66%). In 6 cases the energy at some charge differed by over 0.1 eV, so the other charges and the levels are less sure. On 67 bindings in 14 semiconductors, r²SCAN in VASP differed by 0.024 eV (2%) on average, and at most by 0.18 eV (43%), for Cu in InP. That leaves out five in which VASP ended in another spin state, and those in which it gave no value. In 58 tests of r²SCAN, PBEsol and RPBE on small cells, these settings gave forces within 0.5% of those at 600 eV with the default cores.", "charge": {"at_the_core": 1, "in_the_perfect_crystal": 1}, "binding_energy_eV": {"r²SCAN": 6.2, "HSE06": 6.11, "dielectric-dependent r²SCAN hybrid": 6.28}, "agreement": "All find attraction. They span 0.17 eV, or 3% of their mean size.", "by_charge": {"+3": {"r²SCAN at the core": "leaves holes in a band", "r²SCAN in the perfect crystal": "not calculated"}, "+1": {"r²SCAN at the core": "2 Si at 1.79 Å, 0.0 μB", "r²SCAN in the perfect crystal": "1 C + 1 Si at 1.52–1.63 Å, 0.0 μB", "binding_eV": {"r²SCAN": 6.2, "HSE06": 6.11}}, "0": {"r²SCAN at the core": "leaves electrons in a band", "r²SCAN in the perfect crystal": "2 Si at 1.64–1.91 Å, 1.0 μB, and metastable, as freeing carriers to a band gains 0.13 eV"}, "−1": {"r²SCAN at the core": "leaves electrons in a band", "r²SCAN in the perfect crystal": "4 Si + 6 C at 1.89–2.28 Å, 0.0 μB"}}, "charge_levels": {"about": "Transitions between the charges that count, in eV above the perfect crystal's valence edge, so with no shallow, hydrogen-like ones. HSE06 has only the charges that r²SCAN makes stable in or near its gap, at the core or in the crystal. The core's are given only within the window in which the clean core stays neutral, as judged by the clean array's bands and by opening a bond to trap two carriers.", "r²SCAN": {"crystal's_gap": 1.72, "in_the_perfect_crystal": {"+1/−1": 0.71}, "window": [0.28, 1.72], "at_the_core": "none found", "binding_eV_with_the_Fermi_level_at_the_window's_ends": [6.2, 4.19]}, "HSE06": {"crystal's_gap": 2.23, "in_the_perfect_crystal": {"+1/−1": 1.15}, "window": [0.49, 2.23], "at_the_core": "none found", "binding_eV_with_the_Fermi_level_at_the_window's_ends": [6.11, 3.96]}}, "structures_in_r²SCAN": {"about": "Of the main states. Atoms are given in Å from the guest, with z along the line, and at the core y normal to {111}. The crystal's nearest neighbours are 1.89 Å apart. An interstitial's clean site is the six nearest atoms of the clean cell. A Löwdin charge depends on its basis, and suits only a comparison of the two places.", "clean_core": {"period_ang": 6.16, "in_6.16_ang_of_line": {"rings_of_3_4_5_or_7_atoms": {"5": 4, "7": 8}, "atoms_without_their_four_usual_neighbours": {"C bonded to 1 C and 3 Si": 2, "Si bonded to 3 C and 1 Si": 2}}, "shortest_and_longest_bonds_ang": {"Si–C": [1.82, 2.04], "C–C": [1.68, 1.68], "Si–Si": [2.52, 2.52]}, "least_and_greatest_bond_angle_deg": [89, 128]}, "at_the_core": {"ang_from_the_core's_middle": 0.3, "clean_site's_Voronoi_volume_percent_over_the_crystal's": 4.0, "electron's_potential_energy_at_the_clean_site_over_the_far_atoms'_eV": -0.17, "nearest_atoms": "2 Si at 1.79 Å", "host_atoms_that_moved_over_0.3_bonds": 0, "Lowdin_charge_e": -0.41, "moment_added_to_the_cell_muB": 0.0, "charge_correction_eV": 0.1, "atoms": ["F 0.00 0.00 0.00", "Si -0.62 0.47 1.61", "Si -0.66 0.42 -1.61", "C 0.70 -0.48 2.38", "C 0.68 -0.50 -2.38", "C -2.30 -0.30 -1.26", "C -0.53 2.26 1.26", "Si 2.34 0.22 -1.38", "Si 0.60 -2.29 1.38", "C -2.27 -0.28 1.83", "C -0.54 2.23 -1.84", "Si 2.38 0.25 1.92", "Si 0.59 -2.33 -1.93", "C 2.20 2.09 -0.83", "C 3.14 -0.40 0.23", "C -1.20 -2.81 0.84", "Si 1.29 2.78 0.86", "Si -2.15 -2.19 -0.85", "C 1.46 -2.83 -0.24", "Si -3.20 0.36 0.23", "Si -1.46 2.88 -0.24"]}, "in_the_perfect_crystal": {"nearest_atoms": "1 C + 1 Si at 1.52–1.63 Å", "host_atoms_that_moved_over_0.3_bonds": 2, "Lowdin_charge_e": -0.26, "moment_added_to_the_cell_muB": 0.0, "charge_correction_eV": 0.1, "atoms": ["F 0.00 0.00 0.00", "C -0.20 1.46 -0.36", "Si -0.19 -1.59 -0.34", "C 0.72 -1.82 1.25", "Si -1.14 1.69 1.27", "Si 1.67 1.69 -0.36", "C -2.00 -1.74 -0.35", "C 0.70 -1.73 -1.92", "Si -1.13 1.61 -1.97", "C -0.20 0.88 2.70", "C 2.44 0.88 1.17", "Si -0.20 -1.04 2.72", "Si 2.46 -1.04 1.19", "C -2.84 0.89 1.18", "C 2.45 0.89 -1.88", "Si -2.85 -1.02 1.20", "Si 2.47 -1.02 -1.87"]}}, "run_times": ["r²SCAN relaxation of the host alone in the dipole's cell, with a search for lower electronic states, in our DFT code (576 atoms): 334 s on 16 vCPUs (AMD EPYC).", "a search of a defect's sites and shapes, with the learned potential PET-MAD, 2 runs (576 atoms): 728 to 1,019 s each on 16 vCPUs (AMD EPYC).", "r²SCAN relaxation of the defect in the dipole's cell, with a search for lower electronic states, in our DFT code, 5 runs (577 atoms): 20 to 38 s each on one H100.", "relaxations with a learned potential, and not DFT, 10 runs (577 atoms): 10 to 26 s each on one shared H100.", "HSE06 single point of the defect in the dipole's cell, with a search for lower electronic states, in our DFT code (577 atoms): 30 s on one H100.", "HSE06 single point of the host alone in the dipole's cell, with a search for lower electronic states, in our DFT code (576 atoms): 31 s on one H100.", "r²SCAN relaxation of carriers that the clean core traps, in the dipole's cell, with a search for lower electronic states, in our DFT code, 4 runs (576 atoms): 308 to 1,838 s each on 16 vCPUs (AMD EPYC).", "HSE06 single point of carriers that the clean core traps, in the dipole's cell, with a search for lower electronic states, in our DFT code (576 atoms): 28 s on one H200.", "HSE06 single point of carriers that the clean core traps, in the dipole's cell, with a search for lower electronic states, in our DFT code (576 atoms): 31 s on one H100.", "dielectric-dependent r²SCAN hybrid single point of the defect in the dipole's cell, with a search for lower electronic states, in our DFT code (577 atoms): 40 s on one H100.", "dielectric-dependent r²SCAN hybrid single point of the host alone in the dipole's cell, with a search for lower electronic states, in our DFT code (576 atoms): 40 s on one H200.", "r²SCAN relaxation of the host alone in the perfect supercell, with a search for lower electronic states, in our DFT code (576 atoms): 245 s on 16 vCPUs (AMD EPYC).", "r²SCAN relaxation of the defect in the perfect supercell, with a search for lower electronic states, in our DFT code, 10 runs (577 atoms): 18 to 37 s each on one H100.", "HSE06 single point of the defect in the perfect supercell, with a search for lower electronic states, in our DFT code, 2 runs (577 atoms): 29 to 31 s each on one H100.", "HSE06 single point of the host alone in the perfect supercell, with a search for lower electronic states, in our DFT code (576 atoms): 29 s on one H200.", "dielectric-dependent r²SCAN hybrid single point of the defect in the perfect supercell, with a search for lower electronic states, in our DFT code (577 atoms): 40 s on one H100.", "dielectric-dependent r²SCAN hybrid single point of the host alone in the perfect supercell, with a search for lower electronic states, in our DFT code (576 atoms): 36 s on one H200."]}